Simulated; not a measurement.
{"formula": "TiSn2O4", "space_group": "P4_2/mbc", "property": "point defect", "of": {"defect": "interstitial Sn"}, "method": {"name": "r²SCAN supercell at one k-point, searched from several starting structures in PBEsol, relaxed in VASP, given its energies by single points in our DFT code, corrected for its size, and set against HSE06's band edges", "program": "VASP 6.6.1 for the supercells' structures, with our DFT code for their energies, our DFT code for the band edges and the permittivity, and pydefect 0.10.1 for the correction", "known_error": "This sort of defect wasn't checked systematically, but donors' levels deeper than 0.1 eV were 0.4 eV from measured ones on average, and anion vacancies' 0.6 eV; formation energies were 0.5 eV off for Schottky and Frenkel pairs, nearly all in halides, and a like calculation of neutral oxygen vacancies was 0.8 eV off. All those tests but the oxygen vacancies' had VASP's energies for the supercells, and not our DFT code's. The cells weren't relaxed again in our DFT code, which would usually change the energies only slightly. A capture's relaxation and emission peak are more sensitive to that."}, "notes": ["Charges from +4 to 0 were calculated, in a supercell of 56 atoms whose images lie 10.4 Å apart. There, at one mean-value k-point, away from Γ, VASP relaxed 20 defect structures with PBEsol, and then, with r²SCAN, the best at each charge that the defect held. A relaxation stops, often at its first step in the second functional, once it is predicted to gain under 4 meV more in the first or 8 meV in the second, and that gain is counted. One that runs out of steps may have up to 50 meV left. The size correction (after Kumagai and Oba) uses a static permittivity of 22 to over 200 by axis.", "The remaining notes are on the crystal's structure and ground state.", "The gap in r²SCAN is typically 20 to 30% too narrow, by our tests."], "caution": "Some of these results are doubtful; see the notes after them.", "values": {"host_band_gap_eV": 1.96, "stable_charges": [4, 2, 0], "further_charges_may_be_stable": true, "transition_levels": [{"charges": "+4/+2", "above_valence_band_eV": 0.86, "below_conduction_band_eV": 1.1}, {"charges": "+2/0", "above_valence_band_eV": 1.5, "below_conduction_band_eV": 0.46}], "formation_energy_with_fermi_level_at_valence_band_top_eV": {"+4": -0.91, "+3": 0.05, "+2": 0.81, "0": 3.8}, "formation_energy_with_fermi_level_in_mid_gap_eV": 2.77, "growth_for_these_energies": {"favours_the_defect": "most", "chemical_potentials_from_elements_at_0_K_eV": {"Sn": 0.0}, "in_equilibrium_with": ["the phases into which the crystal would decompose, in its place", "elemental Sn"]}, "capture_of_a_carrier": {"charge_before": 4, "captures": "electron", "zero_phonon_line_eV": 1.0, "relaxation_energy_eV": null, "mean_phonon_energy_meV": null, "huang_rhys_factor": null, "classical_barrier_to_nonradiative_capture_eV": null, "emission_peak_if_radiative_eV": null, "emission_width_at_300_K_eV": null}}, "structure": {"cell": {"a": 8.535, "c": 5.922}, "sites": [["Ti", "4d", 0, 0.5, 0.25], ["Sn", "8h", 0.148, 0.1633, 0], ["O", "8g", 0.3366, 0.8366, 0.25], ["O", "8h", 0.0979, 0.6191, 0]], "relaxed_in": "r²SCAN", "starting_structure": "a calculated one from the Materials Project"}, "ground_state": {"method": "r²SCAN", "program": "our DFT code", "energy_above_hull_meV_per_atom": 23, "magnetic_order": "none"}, "notes_on_the_results": {"notes": ["Aligned by the mean electrostatic potential, HSE06's valence-band top lies 0.26 eV below r²SCAN's, and its conduction-band bottom 0.51 eV above r²SCAN's, whose gap is 1.19 eV with the supercell's settings. These values leave out spin–orbit coupling, which hardly changes the ground state's gap. Unless it is said below, a deep level stays put while those edges move, so its depth changes by that edge's shift.", "The formation energies and levels are from single points in our DFT code with r²SCAN, at the same k-point, on the structures that VASP relaxed: the perfect cell's and the defect's at charges of +4, +3, +2, +1 and 0. The elements' energies are our DFT code's too, as the chemical potentials are. The structures, the spins, the orbitals that decide which states count and the relaxation that follows a capture are VASP's. So are r²SCAN's own gap and band edges above, and the energy by which the perfect crystal traps a carrier, which therefore compares only roughly with the energies here.", "The level (+4/+2) takes more than one electron at once, but there the charge +3 lies 0.09 eV higher, so near that a negative U isn't shown. The level (+2/0) is where those two charges cross, but the charge +1 may be stable between them, since its electron might trap itself in so polar a crystal, and no distortion that would trap it was calculated. The charge of 0 may not be stable at all, since the state at a charge of +1 may lie lower.", "At a charge of +2, it has 3 O at 2.05 to 2.25 Å, and one Sn atom has moved 1.6 Å away from it. At a charge of +4, it has 3 O at 2.07 to 2.17 Å. At a charge of 0, it has 4 O at 2.23 to 2.63 Å, and 2 Sn atoms have moved 1.0 to 1.2 Å away from it.", "These energies put the crystal 23 meV per atom above its competing phases of other formulas, which is within the functional's error, so it is taken as level with them, which narrows the chemical potentials' range or fixes them.", "At a charge of +4 the defect can capture an electron from the conduction-band bottom, which frees 1.00 eV. The energy that the atoms then give to phonons is uncertain, since before they move the captured carrier may lie partly in a band, so it isn't given, and nor is what follows from it. Any error in HSE06's gap passes into these energies. This capture is at the level (+4/+3), 0.95 eV above the valence-band top and 1.00 eV below the conduction-band bottom. That isn't among the levels above, since the state at a charge of +3 misses being stable by 0.09 eV where it comes nearest. In that state, with one unpaired electron and 46% of the atoms' spin on three Sn, it has 3 O at 2.12 to 2.18 Å, and one Sn atom has moved 0.8 Å away from it. The electron is taken from its band's edge, though by this method it first traps itself in this crystal, by 0.31 eV, which would lower the zero-phonon line by as much.", "No run was made at a negative charge, since the search stops where PBEsol shows no level of the defect's own for more electrons, so such a state isn't ruled out.", "These further numbers aren't settled. By r²SCAN's own states, at +4, +3, +2, +1 and 0, (+2/+1) lies 0.28 eV inside the conduction band. A carrier in a wide orbital is counted from its band edge there, and moves with it from r²SCAN to HSE06. The energy of so spread an electron depends on the cell. At its one k-point, the perfect crystal's lowest empty level lies 0.25 eV above the conduction-band bottom.", "O₂ is taken as no richer than at 1000 K and 1 bar, and all else is at 0 K. With the Fermi level less than 0.23 eV above the valence-band top its energy is below zero, so it would form until it had pushed the Fermi level back.", "The size correction reaches 1.9 eV, so the energy at a charge of +4 is less sure. Each charge's spin was chosen in PBEsol, at a k-point that splits degenerate levels, so a higher one may be the true one. Only its likeliest places were calculated, so a lower one may have been missed. Only the nearest neighbours are listed, so longer bonds may be left out."]}, "run_times": {"this_property": ["Our DFT code, r²SCAN single point, 7 runs: from 16 s (28 atoms, 24 k-points) to 1.9 min (57 atoms, 1 k-point, spin-polarised, charged cell) on 4 vCPUs (Intel Xeon), summing to 5.3 min.", "Our DFT code, HSE06 single point with band energies (28 atoms, 54 k-points, bands at 1 k-point): 4.2 min on 16 vCPUs (AMD EPYC).", "Our DFT code, r²SCAN single point with band energies (28 atoms, 54 k-points, bands at 4 k-points): 20 s on 4 vCPUs (AMD EPYC).", "Our DFT code, r²SCAN DFPT Γ-point phonons, permittivity and Born charges with their ground state (28 atoms, 54 k-points, further k-points of its own for the field's response): 3.7 min on 16 vCPUs (AMD EPYC).", "Our DFT code, r²SCAN DFPT Γ-point phonons with their ground state (28 atoms, 192 k-points): 12 min on 16 vCPUs (Intel Xeon).", "pydefect, finite-size charge corrections, 20 runs: 2 to 3 s each on 4 vCPUs (AMD EPYC), summing to 49 s.", "Its runs, timed or not, include those on the perfect crystal, and any on an element, but not those behind its hull of competing phases."]}}